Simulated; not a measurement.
{"material": "amorphous Si₀.₅Y₀.₅O₁.₅N₀.₁₇ on 4H-SiC", "family": "amorphous insulators on GaN and silicon carbide", "design": {"channel": "4H-SiC", "host": "Si", "guest": "Y", "share": 0.5, "nitrogen": 0.1}, "what": "one periodic stack of amorphous Si₀.₅Y₀.₅O₁.₅N₀.₁₇ and 4H-SiC(0001), with two interfaces", "formula": "Y19C120H24N7O68Si139", "method": "Quenched from the melt with the learned potential PET-MAD, and partly relaxed in r²SCAN with the channel's inner planes held. The barriers use this stack's line-up, HSE06 edges for the channel, and dielectric-dependent PBE0 edges for the vibrating glass. The channel is two mirrored halves, whose backs are capped with hydrogen and face each other across a gap.", "check_against_measurements": {"summary": "Barriers for holes were compared with 18 photoemission values from three groups, mostly of simple oxides on GaN. A change of insulator within one group's values was 0.63 eV off, against 1.03 eV for predicting no change, but among the metal oxides alone it was hardly better than predicting no change. Barriers for electrons failed the same check (1.6 eV off, no better than no change), and oxynitrides, the interface's own dipole and the other properties are unchecked.", "properties": {"barrier for holes": {"bar": "missed, with an error in a change of 0.63 eV, where 0.5 was allowed and predicting no change gives 1.03", "least_change_taken_as_resolved": "0.65 eV"}}, "failed": {"barrier for electrons": "an error in a change of 1.63 eV, against a bar of 0.50 and 1.60 for predicting no change"}}, "known_limit": "Against 12 measured cases on GaN and SiC, ten of this method's conduction edges were within about 0.8 eV, as often high as low. MgO's was about 3 eV too low, and that of an oxide of Al and Ti 1.5 eV too high. So a change in the barrier for electrons between insulators was no better than predicting none.", "caveats": ["By our own rule, a cell is partly crystallised if its cations' strongest Bragg peak is over half a perfect crystal's. Glassy ones have 0.15 to 0.4 of it, and some lie between.", "The hybrid's gaps of these glasses can miss those of real films by about 2 eV either way. Silica's is 9.9 eV against a measured 8.9 (Afanas'ev and Stesmans, 2000), and MgO's barriers on GaN are 2.3 eV for holes and 0.1 for electrons, against a measured 1.2 and 2.8 (Supardan and colleagues, 2019)."], "against_photoemission": "This very pair wasn't compared. In the check's SiO₂ on 4H-SiC, the insulator's conduction edge over the channel's valence edge is 0.13 eV above one group's measured value, and the barrier for holes is 0.88 eV above one group's measured value. Nitrogen moves the valence edge, and this design may miss by another amount.", "quench_ps": 13.8, "partly_crystallised": false, "strongest_bragg_peak_of_the_cations": 0.222, "barriers_ev": {"electrons": 1.417, "holes": 1.948}, "r2scan_gap_at_one_k_point_ev": 2.955, "largest_force_left_ev_angstrom": 0.085, "structure_from_learned_potential": {"lattice_angstrom": [[9.228, 5.328, 0.0], [-9.228, 5.328, 0.0], [0.0, 0.0, 45.312]], "sites_fractional": [["Si", 0.992, 0.4981, 0.6064], ["Si", 0.1631, 0.8312, 0.6041], ["Si", 0.9924, 0.996, 0.6053], ["Si", 0.1649, 0.3358, 0.6071], ["Si", 0.3255, 0.6614, 0.6053], ["Si", 0.3374, 0.1682, 0.6024], ["Si", 0.4978, 0.4979, 0.6079], ["Si", 0.6579, 0.8317, 0.6061], ["Si", 0.4979, 0.9993, 0.6037], ["Si", 0.6684, 0.334, 0.603], ["Si", 0.8281, 0.6689, 0.6047], ["Si", 0.8294, 0.1631, 0.605], ["C", 0.1593, 0.6624, 0.5915], ["C", 0.3308, 0.9981, 0.5903], ["C", 0.165, 0.1662, 0.593], ["C", 0.3315, 0.4974, 0.592], ["C", 0.4929, 0.8309, 0.5913], ["C", 0.5013, 0.3352, 0.5904], ["C", 0.661, 0.666, 0.592], ["C", 0.8282, 0.9961, 0.5909], ["C", 0.6643, 0.165, 0.5899], ["C", 0.8317, 0.5026, 0.5912], ["C", 0.9972, 0.833, 0.5911], ["C", 0.9978, 0.3341, 0.5924], ["Si", 0.1648, 0.6651, 0.5495], ["Si", 0.333, 0.9995, 0.5487], ["Si", 0.1662, 0.167, 0.5498], ["Si", 0.3332, 0.4994, 0.55], ["Si", 0.499, 0.8329, 0.5494], ["Si", 0.5003, 0.3344, 0.549], ["Si", 0.6652, 0.6664, 0.5499], ["Si", 0.8321, 0.9988, 0.5494], ["Si", 0.6662, 0.166, 0.5488], ["Si", 0.8334, 0.5006, 0.5492], ["Si", 0.9992, 0.8333, 0.5493], ["Si", 0.0001, 0.3341, 0.55], ["C", 0.1667, 0.5, 0.5355], ["C", 0.3333, 0.8333, 0.5355], ["C", 0.1667, 1.0, 0.5355], ["C", 0.3333, 0.3333, 0.5355], ["C", 0.5, 0.6667, 0.5355], ["C", 0.5, 0.1667, 0.5355], ["C", 0.6667, 0.5, 0.5355], ["C", 0.8333, 0.8333, 0.5355], ["C", 0.6667, 1.0, 0.5355], ["C", 0.8333, 0.3333, 0.5355], ["C", 0.0, 0.6667, 0.5355], ["C", 0.0, 0.1667, 0.5355], ["Si", 0.1667, 0.5, 0.4937], ["Si", 0.3333, 0.8333, 0.4937], ["Si", 0.1667, 1.0, 0.4937], ["Si", 0.3333, 0.3333, 0.4937], ["Si", 0.5, 0.6667, 0.4937], ["Si", 0.5, 0.1667, 0.4937], ["Si", 0.6667, 0.5, 0.4937], ["Si", 0.8333, 0.8333, 0.4937], ["Si", 0.6667, 1.0, 0.4937], ["Si", 0.8333, 0.3333, 0.4937], ["Si", 0.0, 0.6667, 0.4937], ["Si", 0.0, 0.1667, 0.4937], ["C", 0.1667, 0.6667, 0.4797], ["C", 0.3333, 0.0, 0.4797], ["C", 0.1667, 0.1667, 0.4797], ["C", 0.3333, 0.5, 0.4797], ["C", 0.5, 0.8333, 0.4797], ["C", 0.5, 0.3333, 0.4797], ["C", 0.6667, 0.6667, 0.4797], ["C", 0.8333, 0.0, 0.4797], ["C", 0.6667, 0.1667, 0.4797], ["C", 0.8333, 0.5, 0.4797], ["C", 0.0, 0.8333, 0.4797], ["C", 0.0, 0.3333, 0.4797], ["Si", 0.1667, 0.6667, 0.4381], ["Si", 0.3333, 0.0, 0.4381], ["Si", 0.1667, 0.1667, 0.4381], ["Si", 0.3333, 0.5, 0.4381], ["Si", 0.5, 0.8333, 0.4381], ["Si", 0.5, 0.3333, 0.4381], ["Si", 0.6667, 0.6667, 0.4381], ["Si", 0.8333, 0.0, 0.4381], ["Si", 0.6667, 0.1667, 0.4381], ["Si", 0.8333, 0.5, 0.4381], ["Si", 0.0, 0.8333, 0.4381], ["Si", 0.0, 0.3333, 0.4381], ["C", 1.0, 0.5, 0.4243], ["C", 0.1667, 0.8333, 0.4243], ["C", 0.0, 0.0, 0.4243], ["C", 0.1667, 0.3333, 0.4243], ["C", 0.3333, 0.6667, 0.4243], ["C", 0.3333, 0.1667, 0.4243], ["C", 0.5, 0.5, 0.4243], ["C", 0.6667, 0.8333, 0.4243], ["C", 0.5, 1.0, 0.4243], ["C", 0.6667, 0.3333, 0.4243], ["C", 0.8333, 0.6667, 0.4243], ["C", 0.8333, 0.1667, 0.4243], ["Si", 1.0, 0.5, 0.3825], ["Si", 0.1667, 0.8333, 0.3825], ["Si", 0.0, 0.0, 0.3825], ["Si", 0.1667, 0.3333, 0.3825], ["Si", 0.3333, 0.6667, 0.3825], ["Si", 0.3333, 0.1667, 0.3825], ["Si", 0.5, 0.5, 0.3825], ["Si", 0.6667, 0.8333, 0.3825], ["Si", 0.5, 1.0, 0.3825], ["Si", 0.6667, 0.3333, 0.3825], ["Si", 0.8333, 0.6667, 0.3825], ["Si", 0.8333, 0.1667, 0.3825], ["C", 0.1667, 0.6667, 0.3686], ["C", 0.3333, 0.0, 0.3686], ["C", 0.1667, 0.1667, 0.3686], ["C", 0.3333, 0.5, 0.3686], ["C", 0.5, 0.8333, 0.3686], ["C", 0.5, 0.3333, 0.3686], ["C", 0.6667, 0.6667, 0.3686], ["C", 0.8333, 0.0, 0.3686], ["C", 0.6667, 0.1667, 0.3686], ["C", 0.8333, 0.5, 0.3686], ["C", 0.0, 0.8333, 0.3686], ["C", 0.0, 0.3333, 0.3686], ["H", 0.1667, 0.6667, 0.345], ["H", 0.3333, 0.0, 0.345], ["H", 0.1667, 0.1667, 0.345], ["H", 0.3333, 0.5, 0.345], ["H", 0.5, 0.8333, 0.345], ["H", 0.5, 0.3333, 0.345], ["H", 0.6667, 0.6667, 0.345], ["H", 0.8333, 0.0, 0.345], ["H", 0.6667, 0.1667, 0.345], ["H", 0.8333, 0.5, 0.345], ["H", 0.0, 0.8333, 0.345], ["H", 0.0, 0.3333, 0.345], ["Si", 0.002, 0.5027, 0.0], ["Si", 0.1756, 0.8363, 0.999], ["Si", 0.0018, 0.9951, 0.9989], ["Si", 0.1716, 0.333, 0.9992], ["Si", 0.3357, 0.6666, 0.9982], ["Si", 0.3359, 0.1673, 0.0024], ["Si", 0.5004, 0.4989, 0.0002], ["Si", 0.6659, 0.837, 0.9998], ["Si", 0.5041, 0.0035, 0.0007], ["Si", 0.6674, 0.3356, 0.0003], ["Si", 0.8386, 0.6681, 0.9997], ["Si", 0.8345, 0.1688, 0.9985], ["C", 0.1703, 0.6681, 0.0133], ["C", 0.3373, 0.0018, 0.014], ["C", 0.1655, 0.164, 0.0136], ["C", 0.3351, 0.5008, 0.0136], ["C", 0.4998, 0.8336, 0.0139], ["C", 0.5007, 0.3349, 0.0149], ["C", 0.6685, 0.6684, 0.0118], ["C", 0.8362, 0.0006, 0.0127], ["C", 0.6694, 0.169, 0.0144], ["C", 0.8354, 0.5021, 0.0141], ["C", 0.0052, 0.8331, 0.0135], ["C", 0.0036, 0.3342, 0.0122], ["Si", 0.1674, 0.667, 0.0552], ["Si", 0.3341, 0.0001, 0.0558], ["Si", 0.1657, 0.166, 0.0556], ["Si", 0.3333, 0.5003, 0.0554], ["Si", 0.4998, 0.8332, 0.0555], ["Si", 0.5001, 0.3337, 0.0561], ["Si", 0.6669, 0.6671, 0.0551], ["Si", 0.8339, 0.0003, 0.055], ["Si", 0.6673, 0.1671, 0.0556], ["Si", 0.8339, 0.5006, 0.0556], ["Si", 0.0011, 0.8331, 0.0554], ["Si", 0.0006, 0.3333, 0.0549], ["C", 0.1667, 0.5, 0.0693], ["C", 0.3333, 0.8333, 0.0693], ["C", 0.1667, 1.0, 0.0693], ["C", 0.3333, 0.3333, 0.0693], ["C", 0.5, 0.6667, 0.0693], ["C", 0.5, 0.1667, 0.0693], ["C", 0.6667, 0.5, 0.0693], ["C", 0.8333, 0.8333, 0.0693], ["C", 0.6667, 1.0, 0.0693], ["C", 0.8333, 0.3333, 0.0693], ["C", 0.0, 0.6667, 0.0693], ["C", 0.0, 0.1667, 0.0693], ["Si", 0.1667, 0.5, 0.1111], ["Si", 0.3333, 0.8333, 0.1111], ["Si", 0.1667, 1.0, 0.1111], ["Si", 0.3333, 0.3333, 0.1111], ["Si", 0.5, 0.6667, 0.1111], ["Si", 0.5, 0.1667, 0.1111], ["Si", 0.6667, 0.5, 0.1111], ["Si", 0.8333, 0.8333, 0.1111], ["Si", 0.6667, 1.0, 0.1111], ["Si", 0.8333, 0.3333, 0.1111], ["Si", 0.0, 0.6667, 0.1111], ["Si", 0.0, 0.1667, 0.1111], ["C", 0.1667, 0.6667, 0.1251], ["C", 0.3333, 0.0, 0.1251], ["C", 0.1667, 0.1667, 0.1251], ["C", 0.3333, 0.5, 0.1251], ["C", 0.5, 0.8333, 0.1251], ["C", 0.5, 0.3333, 0.1251], ["C", 0.6667, 0.6667, 0.1251], ["C", 0.8333, 0.0, 0.1251], ["C", 0.6667, 0.1667, 0.1251], ["C", 0.8333, 0.5, 0.1251], ["C", 0.0, 0.8333, 0.1251], ["C", 0.0, 0.3333, 0.1251], ["Si", 0.1667, 0.6667, 0.1667], ["Si", 0.3333, 0.0, 0.1667], ["Si", 0.1667, 0.1667, 0.1667], ["Si", 0.3333, 0.5, 0.1667], ["Si", 0.5, 0.8333, 0.1667], ["Si", 0.5, 0.3333, 0.1667], ["Si", 0.6667, 0.6667, 0.1667], ["Si", 0.8333, 0.0, 0.1667], ["Si", 0.6667, 0.1667, 0.1667], ["Si", 0.8333, 0.5, 0.1667], ["Si", 0.0, 0.8333, 0.1667], ["Si", 0.0, 0.3333, 0.1667], ["C", 1.0, 0.5, 0.1805], ["C", 0.1667, 0.8333, 0.1805], ["C", 0.0, 0.0, 0.1805], ["C", 0.1667, 0.3333, 0.1805], ["C", 0.3333, 0.6667, 0.1805], ["C", 0.3333, 0.1667, 0.1805], ["C", 0.5, 0.5, 0.1805], ["C", 0.6667, 0.8333, 0.1805], ["C", 0.5, 1.0, 0.1805], ["C", 0.6667, 0.3333, 0.1805], ["C", 0.8333, 0.6667, 0.1805], ["C", 0.8333, 0.1667, 0.1805], ["Si", 1.0, 0.5, 0.2223], ["Si", 0.1667, 0.8333, 0.2223], ["Si", 0.0, 0.0, 0.2223], ["Si", 0.1667, 0.3333, 0.2223], ["Si", 0.3333, 0.6667, 0.2223], ["Si", 0.3333, 0.1667, 0.2223], ["Si", 0.5, 0.5, 0.2223], ["Si", 0.6667, 0.8333, 0.2223], ["Si", 0.5, 1.0, 0.2223], ["Si", 0.6667, 0.3333, 0.2223], ["Si", 0.8333, 0.6667, 0.2223], ["Si", 0.8333, 0.1667, 0.2223], ["C", 0.1667, 0.6667, 0.2362], ["C", 0.3333, 0.0, 0.2362], ["C", 0.1667, 0.1667, 0.2362], ["C", 0.3333, 0.5, 0.2362], ["C", 0.5, 0.8333, 0.2362], ["C", 0.5, 0.3333, 0.2362], ["C", 0.6667, 0.6667, 0.2362], ["C", 0.8333, 0.0, 0.2362], ["C", 0.6667, 0.1667, 0.2362], ["C", 0.8333, 0.5, 0.2362], ["C", 0.0, 0.8333, 0.2362], ["C", 0.0, 0.3333, 0.2362], ["H", 0.1667, 0.6667, 0.2598], ["H", 0.3333, 0.0, 0.2598], ["H", 0.1667, 0.1667, 0.2598], ["H", 0.3333, 0.5, 0.2598], ["H", 0.5, 0.8333, 0.2598], ["H", 0.5, 0.3333, 0.2598], ["H", 0.6667, 0.6667, 0.2598], ["H", 0.8333, 0.0, 0.2598], ["H", 0.6667, 0.1667, 0.2598], ["H", 0.8333, 0.5, 0.2598], ["H", 0.0, 0.8333, 0.2598], ["H", 0.0, 0.3333, 0.2598], ["Si", 0.2319, 0.5266, 0.7606], ["O", 0.9842, 0.9916, 0.6416], ["O", 0.8884, 0.6776, 0.7414], ["O", 0.0015, 0.788, 0.6858], ["O", 0.8482, 0.6942, 0.8437], ["Si", 0.7659, 0.5197, 0.728], ["Si", 0.3716, 0.8245, 0.8703], ["O", 0.9994, 0.5074, 0.964], ["O", 0.9936, 0.7526, 0.7936], ["O", 0.3351, 0.711, 0.8978], ["O", 0.3375, 0.2799, 0.8589], ["O", 0.1014, 0.4394, 0.7354], ["Y", 0.6474, 0.1234, 0.8685], ["O", 0.0457, 0.8146, 0.9181], ["O", 0.2561, 0.9899, 0.6857], ["O", 0.3739, 0.6818, 0.7519], ["Y", 0.1685, 0.153, 0.6672], ["O", 0.1633, 0.3449, 0.8894], ["O", 0.6076, 0.273, 0.8424], ["O", 0.6331, 0.9544, 0.7037], ["O", 0.0942, 0.4784, 0.8474], ["O", 0.3595, 0.5549, 0.6935], ["Y", 0.5587, 0.7438, 0.915], ["Y", 0.676, 0.1586, 0.7246], ["O", 0.7759, 0.3901, 0.744], ["Si", 0.1591, 0.8207, 0.6754], ["O", 0.8467, 0.3115, 0.689], ["O", 0.5354, 0.8741, 0.8588], ["O", 0.2006, 0.3276, 0.963], ["O", 0.8555, 0.1588, 0.7575], ["O", 0.1666, 0.8323, 0.6399], ["Si", 0.3462, 0.3282, 0.9501], ["Y", 0.9154, 0.3839, 0.7807], ["Y", 0.8108, 0.0045, 0.6722], ["O", 0.8264, 0.6734, 0.6407], ["Si", 0.0163, 0.8184, 0.7597], ["O", 0.52, 0.1988, 0.6879], ["Y", 0.9346, 0.8675, 0.8764], ["O", 0.6634, 0.2875, 0.8993], ["N", 0.8058, 0.166, 0.8145], ["Si", 0.2368, 0.2446, 0.8875], ["N", 0.6696, 0.3214, 0.6412], ["Si", 0.7316, 0.0605, 0.7844], ["O", 0.266, 0.7538, 0.8408], ["O", 0.3377, 0.1794, 0.9656], ["Si", 0.8374, 0.6531, 0.8093], ["O", 0.8499, 0.6832, 0.9632], ["O", 0.4322, 0.0541, 0.7324], ["Si", 0.6, 0.3647, 0.8147], ["Si", 0.8334, 0.6924, 0.6761], ["Si", 0.2202, 0.5949, 0.8251], ["N", 0.7761, 0.5178, 0.6891], ["Si", 0.9277, 0.8231, 0.9412], ["O", 0.5635, 0.4826, 0.8307], ["Y", 0.715, 0.7703, 0.7487], ["O", 0.5961, 0.6361, 0.8803], ["O", 0.5164, 0.0048, 0.9641], ["N", 0.8155, 0.1598, 0.9609], ["O", 0.0037, 0.9709, 0.9622], ["O", 0.3358, 0.6643, 0.9621], ["Si", 0.3645, 0.1158, 0.7092], ["O", 0.1989, 0.8481, 0.963], ["Y", 0.0918, 0.1951, 0.7405], ["Y", 0.371, 0.8785, 0.7647], ["Y", 0.167, 0.6576, 0.9336], ["O", 0.9658, 0.4906, 0.6444], ["Y", 0.6108, 0.7237, 0.8337], ["O", 0.6205, 0.5308, 0.7335], ["O", 0.3713, 0.9664, 0.8846], ["O", 0.7226, 0.6848, 0.7925], ["O", 0.3673, 0.1734, 0.6396], ["O", 0.2556, 0.3882, 0.769], ["Y", 0.1315, 0.4718, 0.6821], ["O", 0.5931, 0.0696, 0.7721], ["N", 0.3619, 0.2919, 0.9151], ["O", 0.7456, 0.7612, 0.6921], ["O", 0.8126, 0.8245, 0.918], ["O", 0.0813, 0.2028, 0.8257], ["N", 0.1493, 0.5628, 0.7904], ["O", 0.1769, 0.8682, 0.751], ["O", 0.1307, 0.0702, 0.8915], ["Y", 0.2744, 0.0254, 0.9232], ["O", 0.8414, 0.967, 0.8482], ["Y", 0.5596, 0.405, 0.8783], ["O", 0.9042, 0.2249, 0.8682], ["Si", 0.5147, 0.1738, 0.6524], ["O", 0.0099, 0.4645, 0.9037], ["O", 0.1635, 0.3339, 0.6437], ["Y", 0.4543, 0.7722, 0.6762], ["O", 0.8232, 0.1551, 0.64], ["O", 0.3654, 0.5783, 0.8256], ["O", 0.4985, 0.4865, 0.6434], ["O", 0.9653, 0.9386, 0.7541], ["O", 0.778, 0.4737, 0.8039], ["Si", 0.6647, 0.0114, 0.9499], ["Si", 0.0449, 0.3846, 0.8775], ["O", 0.0127, 0.1591, 0.6965], ["Y", 0.3178, 0.3464, 0.8135], ["O", 0.6394, 0.8353, 0.6419], ["Si", 0.9171, 0.1361, 0.8366], ["O", 0.6561, 0.8569, 0.9631], ["O", 0.675, 0.8889, 0.7854], ["O", 0.4679, 0.2786, 0.7929], ["O", 0.6657, 0.346, 0.9653], ["N", 0.3032, 0.2317, 0.7111], ["O", 0.4959, 0.0184, 0.6412], ["Si", 0.8127, 0.4051, 0.6659], ["O", 0.6407, 0.9844, 0.9149], ["Y", 0.815, 0.3438, 0.935], ["Y", 0.4886, 0.4569, 0.6919], ["O", 0.3094, 0.6531, 0.6405], ["O", 0.2159, 0.7194, 0.6889], ["O", 0.4835, 0.4787, 0.9633]]}, "structure_after_r2scan": {"lattice_angstrom": [[9.228, 5.328, 0.0], [-9.228, 5.328, 0.0], [0.0, 0.0, 45.312]], "sites_fractional": [["Si", 0.993, 0.4984, 0.6062], ["Si", 0.1641, 0.8315, 0.6042], ["Si", 0.9935, 0.9963, 0.6053], ["Si", 0.1659, 0.3364, 0.607], ["Si", 0.3268, 0.662, 0.6054], ["Si", 0.3381, 0.1685, 0.6025], ["Si", 0.4988, 0.4984, 0.6077], ["Si", 0.6592, 0.8324, 0.606], ["Si", 0.4988, 0.0003, 0.6037], ["Si", 0.6693, 0.3348, 0.603], ["Si", 0.8296, 0.6695, 0.6048], ["Si", 0.8305, 0.1637, 0.6049], ["C", 0.1607, 0.6632, 0.5916], ["C", 0.3313, 0.9985, 0.5904], ["C", 0.1661, 0.1668, 0.5931], ["C", 0.3324, 0.4984, 0.5919], ["C", 0.494, 0.8318, 0.5914], ["C", 0.5018, 0.3354, 0.5904], ["C", 0.6626, 0.6668, 0.592], ["C", 0.8293, 0.9968, 0.5909], ["C", 0.6653, 0.1656, 0.59], ["C", 0.8326, 0.5033, 0.5912], ["C", 0.9983, 0.8332, 0.5911], ["C", 0.9986, 0.3345, 0.5923], ["Si", 0.1649, 0.6651, 0.5496], ["Si", 0.3331, 0.9994, 0.5488], ["Si", 0.1665, 0.167, 0.5499], ["Si", 0.3333, 0.4995, 0.5501], ["Si", 0.4991, 0.833, 0.5495], ["Si", 0.5005, 0.3344, 0.5491], ["Si", 0.6654, 0.6666, 0.55], ["Si", 0.8322, 0.9988, 0.5495], ["Si", 0.6663, 0.1659, 0.5489], ["Si", 0.8335, 0.5007, 0.5492], ["Si", 0.9993, 0.8332, 0.5494], ["Si", 0.0003, 0.3342, 0.55], ["C", 0.1667, 0.5, 0.5355], ["C", 0.3333, 0.8333, 0.5355], ["C", 0.1667, 1.0, 0.5355], ["C", 0.3333, 0.3333, 0.5355], ["C", 0.5, 0.6667, 0.5355], ["C", 0.5, 0.1667, 0.5355], ["C", 0.6667, 0.5, 0.5355], ["C", 0.8333, 0.8333, 0.5355], ["C", 0.6667, 1.0, 0.5355], ["C", 0.8333, 0.3333, 0.5355], ["C", 0.0, 0.6667, 0.5355], ["C", 0.0, 0.1667, 0.5355], ["Si", 0.1667, 0.5, 0.4937], ["Si", 0.3333, 0.8333, 0.4937], ["Si", 0.1667, 1.0, 0.4937], ["Si", 0.3333, 0.3333, 0.4937], ["Si", 0.5, 0.6667, 0.4937], ["Si", 0.5, 0.1667, 0.4937], ["Si", 0.6667, 0.5, 0.4937], ["Si", 0.8333, 0.8333, 0.4937], ["Si", 0.6667, 1.0, 0.4937], ["Si", 0.8333, 0.3333, 0.4937], ["Si", 0.0, 0.6667, 0.4937], ["Si", 0.0, 0.1667, 0.4937], ["C", 0.1667, 0.6667, 0.4797], ["C", 0.3333, 0.0, 0.4797], ["C", 0.1667, 0.1667, 0.4797], ["C", 0.3333, 0.5, 0.4797], ["C", 0.5, 0.8333, 0.4797], ["C", 0.5, 0.3333, 0.4797], ["C", 0.6667, 0.6667, 0.4797], ["C", 0.8333, 0.0, 0.4797], ["C", 0.6667, 0.1667, 0.4797], ["C", 0.8333, 0.5, 0.4797], ["C", 0.0, 0.8333, 0.4797], ["C", 0.0, 0.3333, 0.4797], ["Si", 0.1667, 0.6667, 0.4381], ["Si", 0.3333, 0.0, 0.4381], ["Si", 0.1667, 0.1667, 0.4381], ["Si", 0.3333, 0.5, 0.4381], ["Si", 0.5, 0.8333, 0.4381], ["Si", 0.5, 0.3333, 0.4381], ["Si", 0.6667, 0.6667, 0.4381], ["Si", 0.8333, 0.0, 0.4381], ["Si", 0.6667, 0.1667, 0.4381], ["Si", 0.8333, 0.5, 0.4381], ["Si", 0.0, 0.8333, 0.4381], ["Si", 0.0, 0.3333, 0.4381], ["C", 1.0, 0.5, 0.4243], ["C", 0.1667, 0.8333, 0.4243], ["C", 0.0, 0.0, 0.4243], ["C", 0.1667, 0.3333, 0.4243], ["C", 0.3333, 0.6667, 0.4243], ["C", 0.3333, 0.1667, 0.4243], ["C", 0.5, 0.5, 0.4243], ["C", 0.6667, 0.8333, 0.4243], ["C", 0.5, 1.0, 0.4243], ["C", 0.6667, 0.3333, 0.4243], ["C", 0.8333, 0.6667, 0.4243], ["C", 0.8333, 0.1667, 0.4243], ["Si", 1.0, 0.5, 0.3825], ["Si", 0.1667, 0.8333, 0.3825], ["Si", 0.0, 0.0, 0.3825], ["Si", 0.1667, 0.3333, 0.3825], ["Si", 0.3333, 0.6667, 0.3825], ["Si", 0.3333, 0.1667, 0.3825], ["Si", 0.5, 0.5, 0.3825], ["Si", 0.6667, 0.8333, 0.3825], ["Si", 0.5, 1.0, 0.3825], ["Si", 0.6667, 0.3333, 0.3825], ["Si", 0.8333, 0.6667, 0.3825], ["Si", 0.8333, 0.1667, 0.3825], ["C", 0.1667, 0.6667, 0.3686], ["C", 0.3333, 0.0, 0.3686], ["C", 0.1667, 0.1667, 0.3686], ["C", 0.3333, 0.5, 0.3686], ["C", 0.5, 0.8333, 0.3686], ["C", 0.5, 0.3333, 0.3686], ["C", 0.6667, 0.6667, 0.3686], ["C", 0.8333, 0.0, 0.3686], ["C", 0.6667, 0.1667, 0.3686], ["C", 0.8333, 0.5, 0.3686], ["C", 0.0, 0.8333, 0.3686], ["C", 0.0, 0.3333, 0.3686], ["H", 0.1667, 0.6667, 0.345], ["H", 0.3333, 0.0, 0.345], ["H", 0.1667, 0.1667, 0.345], ["H", 0.3333, 0.5, 0.345], ["H", 0.5, 0.8333, 0.345], ["H", 0.5, 0.3333, 0.345], ["H", 0.6667, 0.6667, 0.345], ["H", 0.8333, 0.0, 0.345], ["H", 0.6667, 0.1667, 0.345], ["H", 0.8333, 0.5, 0.345], ["H", 0.0, 0.8333, 0.345], ["H", 0.0, 0.3333, 0.345], ["Si", 0.0021, 0.502, 0.9995], ["Si", 0.1749, 0.8356, 0.9989], ["Si", 0.0012, 0.9943, 0.9991], ["Si", 0.1714, 0.3325, 0.9993], ["Si", 0.3361, 0.6662, 0.9981], ["Si", 0.336, 0.1672, 0.0023], ["Si", 0.5004, 0.4986, 0.0002], ["Si", 0.6659, 0.836, 0.0004], ["Si", 0.5041, 0.0026, 0.0007], ["Si", 0.6677, 0.3349, 0.0001], ["Si", 0.8379, 0.6672, 0.0], ["Si", 0.8335, 0.167, 0.9982], ["C", 0.1703, 0.6674, 0.013], ["C", 0.3373, 0.0017, 0.0138], ["C", 0.1654, 0.1635, 0.0135], ["C", 0.3352, 0.5005, 0.0135], ["C", 0.4996, 0.8328, 0.014], ["C", 0.5013, 0.3347, 0.0147], ["C", 0.6682, 0.6676, 0.0121], ["C", 0.8364, 0.0, 0.0128], ["C", 0.6693, 0.1685, 0.0143], ["C", 0.8357, 0.5014, 0.0139], ["C", 0.0049, 0.8325, 0.0136], ["C", 0.0032, 0.3334, 0.0119], ["Si", 0.1673, 0.6668, 0.055], ["Si", 0.3341, 0.0001, 0.0557], ["Si", 0.1655, 0.1657, 0.0555], ["Si", 0.3333, 0.5003, 0.0553], ["Si", 0.4994, 0.8329, 0.0555], ["Si", 0.5003, 0.3336, 0.0559], ["Si", 0.6665, 0.6667, 0.0551], ["Si", 0.834, 0.0003, 0.055], ["Si", 0.6672, 0.167, 0.0555], ["Si", 0.834, 0.5004, 0.0554], ["Si", 0.0012, 0.833, 0.0553], ["Si", 0.0004, 0.333, 0.0547], ["C", 0.1667, 0.5, 0.0693], ["C", 0.3333, 0.8333, 0.0693], ["C", 0.1667, 1.0, 0.0693], ["C", 0.3333, 0.3333, 0.0693], ["C", 0.5, 0.6667, 0.0693], ["C", 0.5, 0.1667, 0.0693], ["C", 0.6667, 0.5, 0.0693], ["C", 0.8333, 0.8333, 0.0693], ["C", 0.6667, 1.0, 0.0693], ["C", 0.8333, 0.3333, 0.0693], ["C", 0.0, 0.6667, 0.0693], ["C", 0.0, 0.1667, 0.0693], ["Si", 0.1667, 0.5, 0.1111], ["Si", 0.3333, 0.8333, 0.1111], ["Si", 0.1667, 1.0, 0.1111], ["Si", 0.3333, 0.3333, 0.1111], ["Si", 0.5, 0.6667, 0.1111], ["Si", 0.5, 0.1667, 0.1111], ["Si", 0.6667, 0.5, 0.1111], ["Si", 0.8333, 0.8333, 0.1111], ["Si", 0.6667, 1.0, 0.1111], ["Si", 0.8333, 0.3333, 0.1111], ["Si", 0.0, 0.6667, 0.1111], ["Si", 0.0, 0.1667, 0.1111], ["C", 0.1667, 0.6667, 0.1251], ["C", 0.3333, 0.0, 0.1251], ["C", 0.1667, 0.1667, 0.1251], ["C", 0.3333, 0.5, 0.1251], ["C", 0.5, 0.8333, 0.1251], ["C", 0.5, 0.3333, 0.1251], ["C", 0.6667, 0.6667, 0.1251], ["C", 0.8333, 0.0, 0.1251], ["C", 0.6667, 0.1667, 0.1251], ["C", 0.8333, 0.5, 0.1251], ["C", 0.0, 0.8333, 0.1251], ["C", 0.0, 0.3333, 0.1251], ["Si", 0.1667, 0.6667, 0.1667], ["Si", 0.3333, 0.0, 0.1667], ["Si", 0.1667, 0.1667, 0.1667], ["Si", 0.3333, 0.5, 0.1667], ["Si", 0.5, 0.8333, 0.1667], ["Si", 0.5, 0.3333, 0.1667], ["Si", 0.6667, 0.6667, 0.1667], ["Si", 0.8333, 0.0, 0.1667], ["Si", 0.6667, 0.1667, 0.1667], ["Si", 0.8333, 0.5, 0.1667], ["Si", 0.0, 0.8333, 0.1667], ["Si", 0.0, 0.3333, 0.1667], ["C", 1.0, 0.5, 0.1805], ["C", 0.1667, 0.8333, 0.1805], ["C", 0.0, 0.0, 0.1805], ["C", 0.1667, 0.3333, 0.1805], ["C", 0.3333, 0.6667, 0.1805], ["C", 0.3333, 0.1667, 0.1805], ["C", 0.5, 0.5, 0.1805], ["C", 0.6667, 0.8333, 0.1805], ["C", 0.5, 1.0, 0.1805], ["C", 0.6667, 0.3333, 0.1805], ["C", 0.8333, 0.6667, 0.1805], ["C", 0.8333, 0.1667, 0.1805], ["Si", 1.0, 0.5, 0.2223], ["Si", 0.1667, 0.8333, 0.2223], ["Si", 0.0, 0.0, 0.2223], ["Si", 0.1667, 0.3333, 0.2223], ["Si", 0.3333, 0.6667, 0.2223], ["Si", 0.3333, 0.1667, 0.2223], ["Si", 0.5, 0.5, 0.2223], ["Si", 0.6667, 0.8333, 0.2223], ["Si", 0.5, 1.0, 0.2223], ["Si", 0.6667, 0.3333, 0.2223], ["Si", 0.8333, 0.6667, 0.2223], ["Si", 0.8333, 0.1667, 0.2223], ["C", 0.1667, 0.6667, 0.2362], ["C", 0.3333, 0.0, 0.2362], ["C", 0.1667, 0.1667, 0.2362], ["C", 0.3333, 0.5, 0.2362], ["C", 0.5, 0.8333, 0.2362], ["C", 0.5, 0.3333, 0.2362], ["C", 0.6667, 0.6667, 0.2362], ["C", 0.8333, 0.0, 0.2362], ["C", 0.6667, 0.1667, 0.2362], ["C", 0.8333, 0.5, 0.2362], ["C", 0.0, 0.8333, 0.2362], ["C", 0.0, 0.3333, 0.2362], ["H", 0.1667, 0.6667, 0.2598], ["H", 0.3333, 0.0, 0.2598], ["H", 0.1667, 0.1667, 0.2598], ["H", 0.3333, 0.5, 0.2598], ["H", 0.5, 0.8333, 0.2598], ["H", 0.5, 0.3333, 0.2598], ["H", 0.6667, 0.6667, 0.2598], ["H", 0.8333, 0.0, 0.2598], ["H", 0.6667, 0.1667, 0.2598], ["H", 0.8333, 0.5, 0.2598], ["H", 0.0, 0.8333, 0.2598], ["H", 0.0, 0.3333, 0.2598], ["Si", 0.2337, 0.5278, 0.7602], ["O", 0.9857, 0.9928, 0.6416], ["O", 0.8933, 0.6824, 0.7415], ["O", 0.0063, 0.7935, 0.6857], ["O", 0.8415, 0.6934, 0.8446], ["Si", 0.7725, 0.5238, 0.7282], ["Si", 0.3631, 0.8167, 0.8712], ["O", 0.0012, 0.5061, 0.9633], ["O", 0.9885, 0.7523, 0.7944], ["O", 0.3369, 0.7003, 0.8976], ["O", 0.3356, 0.2703, 0.8591], ["O", 0.1103, 0.4428, 0.7339], ["Y", 0.6505, 0.1217, 0.8672], ["O", 0.0391, 0.8123, 0.9185], ["O", 0.2621, 0.9919, 0.6856], ["O", 0.3784, 0.6817, 0.7518], ["Y", 0.1696, 0.1539, 0.6671], ["O", 0.1681, 0.3517, 0.8874], ["O", 0.6046, 0.2695, 0.8421], ["O", 0.6365, 0.957, 0.704], ["O", 0.0805, 0.4677, 0.845], ["O", 0.3654, 0.5548, 0.6933], ["Y", 0.5478, 0.7265, 0.9186], ["Y", 0.6816, 0.1636, 0.7248], ["O", 0.7837, 0.3954, 0.7444], ["Si", 0.1632, 0.823, 0.6754], ["O", 0.8466, 0.3108, 0.6889], ["O", 0.5238, 0.8785, 0.8567], ["O", 0.2, 0.328, 0.963], ["O", 0.8587, 0.1654, 0.7584], ["O", 0.1691, 0.8338, 0.6399], ["Si", 0.3452, 0.3287, 0.9501], ["Y", 0.9149, 0.3861, 0.7829], ["Y", 0.8136, 0.0075, 0.672], ["O", 0.8292, 0.6745, 0.6407], ["Si", 0.0187, 0.8215, 0.7608], ["O", 0.5227, 0.2043, 0.6881], ["Y", 0.9285, 0.8663, 0.8773], ["O", 0.6621, 0.2811, 0.899], ["N", 0.8026, 0.1628, 0.8155], ["Si", 0.2346, 0.2445, 0.8873], ["N", 0.6713, 0.3233, 0.6414], ["Si", 0.7317, 0.0641, 0.7845], ["O", 0.2518, 0.7436, 0.8427], ["O", 0.3378, 0.1808, 0.9655], ["Si", 0.832, 0.6544, 0.81], ["O", 0.847, 0.6804, 0.9635], ["O", 0.4358, 0.0537, 0.7316], ["Si", 0.5962, 0.364, 0.815], ["Si", 0.8379, 0.6951, 0.6761], ["Si", 0.2144, 0.5925, 0.8249], ["N", 0.7834, 0.5216, 0.6893], ["Si", 0.9223, 0.8201, 0.9417], ["O", 0.5593, 0.4802, 0.8317], ["Y", 0.714, 0.7707, 0.7489], ["O", 0.5886, 0.6306, 0.8817], ["O", 0.5162, 0.0013, 0.9641], ["N", 0.8132, 0.1552, 0.9606], ["O", 0.0019, 0.9691, 0.9623], ["O", 0.3372, 0.6635, 0.9617], ["Si", 0.367, 0.1178, 0.7093], ["O", 0.198, 0.8472, 0.9629], ["Y", 0.0939, 0.1974, 0.7405], ["Y", 0.38, 0.8818, 0.7641], ["Y", 0.1683, 0.6591, 0.9331], ["O", 0.9676, 0.4907, 0.6443], ["Y", 0.6036, 0.719, 0.8356], ["O", 0.6251, 0.5319, 0.7335], ["O", 0.3476, 0.9455, 0.8877], ["O", 0.7171, 0.6867, 0.7935], ["O", 0.3692, 0.175, 0.6397], ["O", 0.2533, 0.3881, 0.7698], ["Y", 0.1367, 0.4727, 0.682], ["O", 0.5968, 0.0803, 0.7725], ["N", 0.3589, 0.2946, 0.915], ["O", 0.7483, 0.7621, 0.692], ["O", 0.8056, 0.8185, 0.9188], ["O", 0.0773, 0.1948, 0.8263], ["N", 0.15, 0.5647, 0.7897], ["O", 0.1815, 0.8719, 0.7535], ["O", 0.1223, 0.072, 0.8925], ["Y", 0.2637, 0.0214, 0.9241], ["O", 0.832, 0.9624, 0.8491], ["Y", 0.5581, 0.4008, 0.8787], ["O", 0.9037, 0.2213, 0.869], ["Si", 0.5166, 0.1764, 0.6527], ["O", 0.0101, 0.4666, 0.9027], ["O", 0.1645, 0.3342, 0.6436], ["Y", 0.4589, 0.772, 0.6763], ["O", 0.8255, 0.1569, 0.6399], ["O", 0.3591, 0.5754, 0.8265], ["O", 0.5001, 0.4866, 0.6431], ["O", 0.9669, 0.9407, 0.7548], ["O", 0.7739, 0.4753, 0.8045], ["Si", 0.6627, 0.0058, 0.9496], ["Si", 0.0431, 0.3844, 0.8766], ["O", 0.015, 0.1612, 0.6965], ["Y", 0.3136, 0.3437, 0.8142], ["O", 0.6422, 0.8377, 0.6418], ["Si", 0.9138, 0.1312, 0.8371], ["O", 0.6562, 0.8538, 0.9638], ["O", 0.67, 0.892, 0.7834], ["O", 0.4642, 0.2809, 0.7931], ["O", 0.6683, 0.3445, 0.9649], ["N", 0.3044, 0.2325, 0.7112], ["O", 0.498, 0.0212, 0.6414], ["Si", 0.8151, 0.4058, 0.6657], ["O", 0.6336, 0.97, 0.915], ["Y", 0.8155, 0.3396, 0.9347], ["Y", 0.4942, 0.4569, 0.6916], ["O", 0.3121, 0.6537, 0.6408], ["O", 0.2194, 0.7212, 0.689], ["O", 0.4835, 0.48, 0.9631]]}, "definitions": "The barrier for holes is the channel's valence edge less the insulator's, and that for electrons is the insulator's conduction edge less the channel's. By our own rule, the glass's valence edge passes over one filled level for every 20 anions, which in oxides usually puts it 0.2 to 0.7 eV under the highest, and with nitrogen can put it further. Its conduction edge passes over up to as many empty levels that are spread over fewer than ten atoms.", "run_times": ["r²SCAN and HSE06 on the channel's crystal (8 atoms): 8 s on 16 vCPUs (Intel Xeon).", "melt, quench and vibrations of the glass with PET-MAD, 6 runs (112 atoms): 2,660 to 3,033 s each on 4 vCPUs (AMD EPYC).", "r²SCAN relaxation of the glass in the DFT code, 6 runs (112 atoms): 192 to 630 s each on 16 vCPUs (AMD EPYC, Intel Xeon).", "levels of the glass in the DFT code, once with HSE06 and twice with dielectric-dependent PBE0, 6 runs (112 atoms): 183 to 418 s each on 16 vCPUs (AMD EPYC, Intel Xeon).", "melt and quench of the insulator on the channel with PET-MAD, 10 runs (281 atoms): 940 to 2,729 s each on 16 vCPUs (AMD EPYC, Intel Xeon).", "r²SCAN relaxation of the stack in the DFT code, 10 runs (377 atoms): 200 to 471 s each on 16 vCPUs (AMD EPYC, Intel Xeon)."]}